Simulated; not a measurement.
{"formula": "CuPtSbSe3", "space_group": "P2_12_12_1", "property": "elastic stiffness", "method": {"name": "r²SCAN, from the stresses under strains of about 1% with the atoms relaxed, at 0 K", "program": "dft", "known_error": "In our tests of r²SCAN on semiconductors and insulators without moments, the bulk modulus was typically 6% from the measured one (167 crystals), and the shear modulus 4%, mostly too high (57)."}, "notes": ["The constants are the independent ones, in Voigt's notation, with x along a and y in the plane of a and b.", "The first three moduli are a polycrystal's, as Hill's means of Reuss's and Voigt's bounds, and they give the sound speeds and the Debye temperature. The hydrostatic bulk modulus is a single crystal's, in the limit of zero pressure. The minimum conductivity is Cahill's estimate of what vibrations alone would carry in the same solid fully disordered, at high temperature, and isn't the crystal's.", "An elastically stable crystal can still have unstable vibrations.", "The values leave out spin–orbit coupling.", "The remaining notes are on the crystal's structure and ground state.", "r²SCAN puts Cu's and Ag's filled d levels too high, so such a compound's gap is typically 0.6 to 1.1 eV too narrow, and can close."], "caution": "The crystal's structure or ground state is in some doubt; see the notes after the results.", "structure": {"cell": {"a": 5.078, "b": 7.986, "c": 13.235}, "sites": [["Cu", "4a", 0.033, 0.1142, 0.4435], ["Pt", "4a", 0.0165, 0.6403, 0.7471], ["Sb", "4a", 0.0917, 0.1287, 0.1406], ["Se", "4a", 0.2369, 0.1392, 0.9146], ["Se", "4a", 0.2447, 0.6295, 0.9119], ["Se", "4a", 0.2523, 0.6165, 0.2013]], "relaxed_in": "r²SCAN", "starting_structure": "a calculated one from the Open Quantum Materials Database"}, "values": {"bulk_modulus_GPa": 51.0, "shear_modulus_GPa": 22.5, "young_modulus_GPa": 58.9, "poisson_ratio": 0.31, "elastically_stable": true, "elastic_constants_GPa": {"C11": 61.1, "C12": 34.3, "C13": 42.6, "C22": 89.6, "C23": 37.4, "C33": 88.2, "C44": 14.3, "C55": 30.9, "C66": 33.5}, "density_g_per_cm3": 7.64, "hydrostatic_bulk_modulus_GPa": 50.1, "bulk_modulus_bounds_GPa": [50.1, 51.9], "shear_modulus_bounds_GPa": [21.0, 24.0], "universal_anisotropy_index": 0.76, "bulk_over_shear_modulus": 2.27, "young_moduli_along_x_y_z_GPa": [36.9, 67.2, 55.9], "linear_compressibilities_along_x_y_z_per_TPa": [10.6, 5.49, 3.91], "longitudinal_sound_speed_km_per_s": 3.26, "transverse_sound_speed_km_per_s": 1.72, "mean_sound_speed_km_per_s": 1.92, "debye_temperature_K": 203, "minimum_lattice_thermal_conductivity_W_per_m_K": 0.47}, "ground_state": {"method": "r²SCAN", "program": "dft", "energy_above_hull_meV_per_atom": 20, "magnetic_order": "none"}, "notes_on_the_results": {"notes": ["The remaining notes are on the crystal's structure and ground state.", "The ground state's band edges weren't searched for again with spin–orbit coupling, so its gap with that may be too wide."]}, "run_times": {"this_property": ["r²SCAN relaxation in a fixed cell for the elastic constants, 7 runs (24 atoms, 96 k-points): from 77 s to 5.5 min (both of those: 6 steps) on 16 vCPUs, summing to 25 min.", "r²SCAN single point for the elastic constants (24 atoms, 96 k-points): 16 s on 16 vCPUs (AMD EPYC).", "Together these used 6.8 vCPU-hours."]}}